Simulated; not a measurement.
{"formula": "LaScAgIn", "space_group": "F-43m", "property": "plasma frequency and Fermi velocity", "method": {"name": "r²SCAN", "program": "The DFT code and BoltzTraP2 26.3.1", "known_error": "In our tests on 28 metals, its plasma frequencies missed the measured ones by 13% in the median and were mostly too high, most of all in the magnets Fe and FeSn, at 1.7 and 2.6 times the measured."}, "notes": ["BoltzTraP2 interpolated the bands from 1140 irreducible k-points. The sums over the Fermi surface are at 300 K, without spin–orbit coupling. The plasma frequency is Drude's, unscreened. All electrons are taken to have one mean free path λ, which isn't calculated. Correlations that make electrons heavier are left out."], "values": {"plasma_frequency_eV": 2.47, "rms_fermi_velocity_1e5_m_per_s": 2.74, "resistivity_times_mean_free_path_1e-16_ohm_m2": 24.1}, "structure": {"cell": {"a": 7.443}, "sites": [["La", "4a", 0, 0, 0], ["Sc", "4b", 0.5, 0.5, 0.5], ["Ag", "4c", 0.25, 0.25, 0.25], ["In", "4d", 0.75, 0.75, 0.75]], "relaxed_in": "r²SCAN", "starting_structure": "a calculated one from the Alexandria database"}, "ground_state": {"method": "r²SCAN", "program": "dft", "energy_above_hull_meV_per_atom": 81, "magnetic_order": "none"}, "notes_on_the_results": {"notes": ["On their own k-mesh, these sums have 0.80 states per eV and atom at the Fermi level."]}, "run_times": {"this_property": ["r²SCAN single point with band energies, 8 runs (4 atoms, 432 k-points): from 7 s (bands at 35 k-points) to 21 s (bands at 320 k-points) on 4 vCPUs, summing to 2.1 min.", "r²SCAN single point with band energies (4 atoms, 432 k-points, bands at 1,140 k-points): 14 s on 16 vCPUs (AMD EPYC).", "BoltzTraP2, band interpolation and Boltzmann transport, 5 runs (4 atoms, 3 bands): from 3 s (172 irreducible k-points) to 20 s (1,140 irreducible k-points) on 4 vCPUs (AMD EPYC), summing to 37 s.", "Together these used 15 vCPU-minutes."]}}